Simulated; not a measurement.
{"formula": "RbSbO2", "space_group": "C2/c", "property": "Seebeck coefficient against doping and temperature", "of": {"carriers": "electrons"}, "method": {"name": "Boltzmann equation at a constant relaxation time, on r²SCAN's bands with spin–orbit coupling", "program": "The DFT code and BoltzTraP2 26.3.1", "known_error": "In our only tests with gaps over 1 eV in r²SCAN, on three oxides and TiCoSb, whose gaps reach 2.2 eV, it fell short of all 14 measured coefficients, typically by a third."}, "notes": ["BoltzTraP2 interpolated the bands from 266 k-points that symmetry leaves distinct, and misses further points near the edges by about 1 meV.", "Each mass is that of one parabolic band with as many electrons and the same conductivity or Seebeck coefficient.", "The values without an axis are for grains of all orientations side by side. In so low a symmetry the axes are the conductivity's principal ones, which are found anew at each doping and temperature.", "While one sign of carrier conducts, the coefficient depends on how the relaxation time changes with energy, and not on its length. The second set of values has scattering in proportion to the density of states, which in doped crystals missed measurements by more, nearly always falling short, and sometimes had the wrong sign.", "The highest power factor is sought among the dopings of 10¹⁷ to 10²¹ per cm³ that give the coefficient the carriers' own sign, and leave the Fermi level within 0.5 eV of the gap.", "Doping only moves the Fermi level in the static crystal's bands, which is crude at 10²¹ per cm³. Phonon drag and polarons are left out, and whether the crystal can be so doped or so heated isn't calculated.", "The remaining notes are on the crystal's structure and ground state.", "The gap in r²SCAN is typically 20 to 30% too narrow, by our tests."], "caution": "The crystal's structure or ground state is in some doubt; see the notes after the results.", "structure": {"cell": {"a": 8, "b": 9.021, "c": 5.596, "beta": 123.32}, "sites": [["Rb", "4e", 0, 0.1415, 0.25], ["Sb", "4e", 0, 0.5892, 0.25], ["O", "8f", 0.1756, 0.4528, 0.21]], "relaxed_in": "r²SCAN", "starting_structure": "a calculated one from the Materials Project"}, "values": {"net_doping_per_cm3": [1e+18, 1e+19, 1e+20, 1e+21], "seebeck_coefficient_microvolt_per_K": {"300 K": [-499, -302, -124, -30], "600 K": [-584, -386, -196, -60], "900 K": [-635, -437, -244, -89]}, "seebeck_coefficient_with_scattering_by_density_of_states_microvolt_per_K": {"300 K": [-457, -263, -95, -11], "600 K": [-541, -344, -157, -25], "900 K": [-588, -390, -198, -43]}, "seebeck_coefficient_by_axis_microvolt_per_K": {"best conducting": {"300 K": [-494, -298, -119, -27], "600 K": [-577, -380, -190, -56], "900 K": [-628, -430, -237, -83]}, "second": {"300 K": [-496, -300, -122, -32], "600 K": [-581, -383, -194, -64], "900 K": [-634, -436, -243, -94]}, "third": {"300 K": [-517, -320, -137, -32], "600 K": [-602, -404, -211, -63], "900 K": [-651, -453, -258, -91]}}, "conductivity_over_relaxation_time_1e18_per_ohm_m_s": {"300 K": [0.03, 0.3, 3.0, 27], "600 K": [0.029, 0.29, 2.9, 26], "900 K": [0.029, 0.29, 2.9, 26]}, "conductivity_over_relaxation_time_by_axis_1e18_per_ohm_m_s": {"best conducting": {"300 K": [0.042, 0.42, 4.1, 33], "600 K": [0.04, 0.4, 3.9, 32], "900 K": [0.038, 0.38, 3.7, 31]}, "second": {"300 K": [0.031, 0.31, 3.1, 27], "600 K": [0.03, 0.3, 3.0, 27], "900 K": [0.029, 0.29, 2.9, 27]}, "third": {"300 K": [0.016, 0.16, 1.8, 20], "600 K": [0.018, 0.18, 1.9, 20], "900 K": [0.019, 0.19, 1.9, 19]}}, "fermi_level_above_the_conduction_band_bottom_eV": {"300 K": [-0.09, -0.02, 0.07, 0.34], "600 K": [-0.23, -0.1, 0.04, 0.34], "900 K": [-0.38, -0.2, -0.01, 0.32]}, "conductivity_mass_in_electron_masses": {"300 K": [0.95, 0.95, 0.95, 1.1], "600 K": [0.96, 0.96, 0.96, 1.1], "900 K": [0.98, 0.98, 0.99, 1.1]}, "seebeck_mass_in_electron_masses": {"300 K": [1.0, 1.0, 1.0, 1.0], "600 K": [1.0, 1.0, 0.99, 1.0], "900 K": [1.0, 1.0, 1.0, 1.0]}, "highest_power_factor_over_relaxation_time_1e10_W_per_m_K2_s": {"300 K": 4.6, "600 K": 12, "900 K": 22}, "doping_at_that_power_factor_per_cm3": {"300 K": 8e+19, "600 K": 2e+20, "900 K": 4e+20}, "seebeck_coefficient_at_that_power_factor_microvolt_per_K": {"300 K": -139, "600 K": -139, "900 K": -135}, "gap_of_these_bands_eV": 2.55}, "ground_state": {"method": "r²SCAN", "program": "dft", "energy_above_hull_meV_per_atom": 0, "magnetic_order": "none"}, "notes_on_the_results": {"notes": ["The bands have a gap of 2.55 eV, against a gap of 2.56 eV without spin–orbit coupling.", "Within 0.3 eV of their bottom, the conduction bands have minima at the zone-boundary point k = (0, 1, 0) (one valley). Here k is in the reciprocal axes of the conventional cell. Valleys with a barrier of under 15 meV between them count as one.", "The remaining notes are on the crystal's structure and ground state.", "Learned potentials relaxed some other structures of this formula and put them higher, and DFT didn't calculate them, so one may still be lower."]}, "run_times": {"this_property": ["r²SCAN+SOC single point with band energies, 2 runs (8 atoms, 60 k-points): 10 s (bands at 72 k-points) and 24 s (bands at 222 k-points) on 16 vCPUs (AMD EPYC).", "BoltzTraP2, band interpolation and Boltzmann transport (8 atoms, 3 bands, 266 irreducible k-points): 3 s on 4 vCPUs (AMD EPYC).", "BoltzTraP2, band interpolation and search for valleys (8 atoms, 3 bands, 266 irreducible k-points): 2 s on 4 vCPUs (AMD EPYC).", "Together these used 9.4 vCPU-minutes."]}}